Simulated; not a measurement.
{"formula": "Ta2O3(TeO3)2", "space_group": "P2_1/c", "property": "point defect", "of": {"defect": "Sb on Te's site", "site": ["Te", "4e", 0.1292, 0.6367, 0.8162]}, "method": {"name": "HSE06 supercell at one k-point, with the atoms held where r²SCAN left them after a search in PBEsol, and corrected for its size", "program": "VASP 6.6.1, with our DFT code for the band gap and the permittivities, and pydefect 0.10.1 for the correction", "known_error": "Twenty donors' levels were 0.13 eV from measured ones on average, but the eight deeper than 0.1 eV were 0.3 off and the worst 1.2; it binds localised holes less deeply than our study in r²SCAN, by up to 2 eV in the widest gaps."}, "notes": ["Charges from +1 to −1 were calculated, in a supercell of 104 atoms whose images lie 10.4 Å apart. There, at one mean-value k-point, away from Γ, VASP relaxed nine defect structures with PBEsol, and then, with r²SCAN, the best at each charge that the defect held. A relaxation stops, often at its first step in the second functional, once it is predicted to gain under 4 meV more in the first or 8 meV in the second, and that gain is counted. One that runs out of steps may have up to 50 meV left. The size correction (after Kumagai and Oba) uses a static permittivity of 20 to 27 by axis. Of two sites it is on the one that is lowest at a charge of −1, by 0.16 eV in PBEsol. Its other charges were started only there, and on another site its levels may differ.", "Only the nearest neighbours are listed, so longer bonds may be left out.", "The remaining notes are on the crystal's structure and ground state.", "In a wide-gap oxide of Ti, V, Nb, Ta, Mo or W, the gap in r²SCAN is typically 0 to 15% below the measured edge of absorption, by our tests."], "caution": "Some of these results are doubtful; see the notes after them.", "values": {"host_band_gap_eV": 4.67, "stable_charges": [1, 0, -1], "transition_levels": [{"charges": "+1/0", "above_valence_band_eV": 1.11, "below_conduction_band_eV": 3.56}, {"charges": "0/-1", "above_valence_band_eV": 1.18, "below_conduction_band_eV": 3.49}]}, "structure": {"cell": {"a": 7.155, "b": 7.557, "c": 14.731, "beta": 102.78}, "sites": [["Ta", "4e", 0.0538, 0.2011, 0.9329], ["Ta", "4e", 0.3671, 0.0042, 0.5986], ["Te", "4e", 0.1292, 0.6367, 0.8162], ["Te", "4e", 0.461, 0.064, 0.8338], ["O", "2a", 0, 0, 0], ["O", "2d", 0.5, 0, 0.5], ["O", "4e", 0.0946, 0.5923, 0.6886], ["O", "4e", 0.1142, 0.0977, 0.3531], ["O", "4e", 0.1751, 0.6705, 0.0526], ["O", "4e", 0.2076, 0.196, 0.5439], ["O", "4e", 0.2771, 0.0487, 0.7202], ["O", "4e", 0.2845, 0.065, 0.9104], ["O", "4e", 0.3986, 0.657, 0.8327], ["O", "4e", 0.4803, 0.1914, 0.3284]], "relaxed_in": "r²SCAN", "starting_structure": "a measured one from the Crystallography Open Database"}, "ground_state": {"method": "r²SCAN", "program": "our DFT code", "energy_above_hull_meV_per_atom": 0, "magnetic_order": "none"}, "notes_on_the_results": {"notes": ["VASP then ran HSE06 on four of the defect's structures and on the perfect cell, with the atoms held. Those are the states that were stable in r²SCAN or might become so, and the hybrid hasn't tested any other charge. The valence-band top is the perfect cell's highest level, moved by r²SCAN's step from its k-point to the true top, and the gap of 4.7 eV is HSE06's by our DFT code. These values leave out spin–orbit coupling, which narrows the ground state's gap by 0.10 eV.", "As the Fermi level rises through the gap, the defect's charge goes from +1 to 0, then −1. (+1/0) lies 1.11 eV above the valence-band top and 3.56 eV below the conduction-band bottom. (0/−1) lies 1.18 eV above the valence-band top and 3.49 eV below the conduction-band bottom.", "Counting from the valence-band top, the study from r²SCAN's energies, in the same gap, has (+1/0) unsettled at 0.84 eV; (0/−1) at 1.35 eV. That study's energy at a charge of 0 isn't plain r²SCAN's, whose self-interaction tends to spread a carrier. The trapped hole's energy is taken from its orbital, as calculated in the same structure without that carrier.", "At a charge of −1, it has 3 O at 1.95 to 2.01 Å, where Te had 3 O at 1.86 to 1.89 Å. At a charge of 0, with one unpaired electron and 86% of the atoms' spin on one Sb and three O, it has 3 O at 1.89 to 1.93 Å, where Te had 3 O at 1.86 to 1.89 Å. At a charge of +1, it has 4 O at 1.86 to 2.14 Å, where Te had 3 O at 1.86 to 1.89 Å, and lies 0.6 Å off the site.", "With self-interaction taken out, the study in r²SCAN traps a hole 1.35 eV from the valence-band top, at a charge of 0. Methods can differ by half an eV or more on such a carrier, even on one structure.", "The charge 0 is stable by only 0.03 eV, which is within this method's error, so it may not be stable at all. In the study in r²SCAN, the last hole at a charge of +1 is bound hardly more deeply, if at all, than one that traps itself in the perfect crystal, which gains 0.71 eV with its self-interaction avoided. So it may belong or pass to the host, and that charge may not be stable. In such a compound of Ta, HSE06's gap may be too wide as well as too narrow, and the levels' depths err with it."]}, "run_times": {"this_property": ["Our DFT code, r²SCAN single point (52 atoms, 18 k-points): 15 s on 16 vCPUs (Intel Xeon).", "Our DFT code, HSE06 single point with band energies (52 atoms, 8 k-points, bands at 2 k-points): 2.1 min on 32 vCPUs (AMD EPYC).", "Our DFT code, r²SCAN single point with band energies (52 atoms, 24 k-points, bands at 4 k-points): 11 s on 16 vCPUs (AMD EPYC).", "Our DFT code, r²SCAN DFPT Γ-point phonons, permittivity and Born charges with their ground state (52 atoms, 18 k-points, further k-points of its own for the field's response): 2.8 min on 16 vCPUs (AMD EPYC).", "pydefect, finite-size charge corrections, 17 runs: 1 to 3 s each on 4 vCPUs (AMD EPYC), summing to 29 s.", "Its runs, timed or not, include those on the perfect crystal, and the semilocal search for the defect's structures."]}}